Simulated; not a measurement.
{"formula": "CsCuH2F8", "space_group": "C2/m", "property": "band gap", "method": {"name": "HSE06, without phonons or spin–orbit coupling, but for the values that name the coupling", "program": "dft", "known_error": "In our one test on a compound with trivalent Cu, Ag or Au, the mixed-valent AgO, HSE06's gap was a few tenths of an eV narrower than the measured one, though it often overstates other metals' gaps between d levels."}, "notes": ["If this gap lies between the filled and the empty d levels of Cu, HSE06 may overstate it, since in pyrite it sets such levels over 1 eV farther apart than GW does (Zhang and Jiang, 2021, Front. Chem. 9, 747972).", "Coordinates of k are in the reciprocal axes of the conventional cell."], "values": {"band_gap_eV": 2.65, "gap_type": "indirect, but nearly direct", "valence_top_at": "zone-boundary point k = (0, 0, 0.5)", "conduction_bottom_at": "zone-boundary point k = (1, 0, 0)", "least_direct_gap_eV": 2.67, "least_direct_gap_at": "zone-boundary point k = (1, 0, −0.5)", "band_gap_with_spin_orbit_eV": 2.65}, "structure": {"cell": {"a": 8.517, "b": 5.449, "c": 8.158, "beta": 103.73}, "sites": [["Cs", "2a", 0, 0, 0], ["Cu", "2c", 0, 0, 0.5], ["H", "4i", 0.291, 0, 0.7406], ["F", "4i", 0.2134, 0, 0.5452], ["F", "4i", 0.3274, 0, 0.8608], ["F", "8j", -0.007, 0.2267, 0.3449]], "relaxed_in": "r²SCAN", "starting_structure": "a calculated one from the Alexandria database"}, "ground_state": {"method": "r²SCAN", "program": "dft", "energy_above_hull_meV_per_atom": 56, "band_gap_eV": 1.13, "magnetic_order": "none"}, "notes_on_the_results": {"notes": ["Spin–orbit coupling doesn't change the gap in r²SCAN on this structure, and so is taken not to change HSE06's.", "In hindsight, the test on AgO probably shows no error of HSE06's."]}, "run_times": {"this_property": ["HSE06 single point with band energies (12 atoms, 100 k-points, bands at 3 k-points): 11 s on 16 vCPUs (AMD EPYC).", "r²SCAN+SOC single point with band energies (12 atoms, 63 k-points, with a search for the band edges over many further k-points): 22 s on 16 vCPUs (Intel Xeon).", "Together these used 8.8 vCPU-minutes.", "Of these, the runs added for a study of the band edges with spin–orbit coupling (methods run: r²SCAN+SOC) used 5.9 vCPU-minutes.", "A calculation may also rest on runs that weren't added for it."]}}